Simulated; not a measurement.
{"formula": "W2C", "space_group": "P-31m", "property": "barrier to an atom's migration", "of": {"atom": "W", "mechanism": "vacancy", "path": "the easiest"}, "method": {"name": "r²SCAN in a supercell, on paths from nudged elastic bands in the learned potential PET-MAD", "program": "The DFT code, with UPET 0.3.1 and ASE 3.30 for the paths"}, "notes": ["The barrier is the least energy, above the lowest form of one isolated vacancy, at which the hops that were found join into an endless path. The energy to make the vacancy, its binding to other defects, and zero-point motion are left out.", "The supercell has 54 atoms and repeats every 9.1 Å, with the crystal's lattice held. The vacancy is neutral, since the crystal is a metal.", "The potential's own figures and the size corrections come from structures that the learned potential PET-MAD relaxed and DFT didn't. The potential was trained on r²SCAN.", "Each energy has its own size correction, for the strain between the defect and its periodic copies, which the potential finds in a cell of 324 atoms.", "The limiting hop is that of DFT's path, and needn't be the one that sets the potential's own barrier.", "The search follows a limited number of forms and hops, and can miss a lower path.", "Fixed settings of the search for hops, unless a run says otherwise: BFGS relaxes the defect's forms to 0.015 eV/Å or for 150 steps, whichever comes first. Each hop is first relaxed halfway along, in up to 5 of the roomiest ways past the atoms in between. Only hops that may bear on a barrier, and a few more, get a band, by one of those ways. Another way gets one only if its middle lies below that band's top, so a lower way can be missed. A band starts with 5 to 9 images between its ends, and has springs of 1 eV/Å² and the improved tangent. FIRE moves it to 0.3 eV/Å or for 25 steps, and then, with its top image climbing and looser limits for the others, to 0.04 eV/Å or for 80 steps. A band that passes a resting place is split there. A top image that hasn't settled is then moved on its own, by BFGS. A hop is given up if its ends relax to other places, if over 0.12 eV/Å is left on its top image, or if an atom jumps over 2.2 Å between images. In a larger cell BFGS relaxes each form and saddle to 0.01 eV/Å or for 110 steps, with a saddle kept from moving along its band. Any band still running 120 minutes into the search is stopped, and so is any relaxation at 180 minutes.", "Fixed settings of DFT's correction of a hop: it takes up to 10 quasi-Newton steps, which start from the potential's force constants and move no atom over 0.2 Å. They end once the next is predicted to change the energy by under 0.02 eV, or 0.06 after the last that is allowed, and that change is added. A saddle whose first forces reach 0.15 eV/Å (rms) is also tested by a step off it, if any step is left.", "The values leave out spin–orbit coupling."], "caution": "The crystal's structure or ground state is in some doubt; see the notes after the results.", "values": {"barrier_eV": 2.75, "path_crosses_the_crystal": "along c", "hops_calculated_in_DFT": [{"between": "two W sites", "length_Å": 2.92, "direction": "in the ac plane", "saddle_above_the_lowest_form_eV": 2.21}, {"between": "two W sites", "length_Å": 2.96, "direction": "in the ac plane", "saddle_above_the_lowest_form_eV": 2.75}, {"between": "two W sites", "length_Å": 2.93, "direction": "in the bc plane", "saddle_above_the_lowest_form_eV": 3.18}], "neighbours_of_the_moving_atom": {"at_the_limiting_saddle": "3 C at 2.07 to 2.34 Å and 5 W at 2.61 to 2.97 Å", "nearest_other_atom_there": "C at 2.63 Å", "nearest_C_there_had_they_not_moved": "2.00 to 2.50 Å", "nearest_C_when_it_is_on_its_lattice_site": "3 at 2.11 Å"}, "size_correction_in_the_barrier_eV": 0.06, "by_the_learned_potential_alone": {"barrier_eV": 2.62, "energies_along_the_limiting_hop_without_size_correction_eV": [0.0, 1.91, 2.58, 2.34, 1.47, 0.45, 0.02], "limiting_hop_bows_by_Å": 0.5}}, "structure": {"cell": {"a": 5.226, "c": 4.744}, "sites": [["W", "6k", 0.3321, 0, 0.2476], ["C", "1a", 0, 0, 0], ["C", "2d", "1/3", "2/3", 0.5]], "relaxed_in": "r²SCAN", "starting_structure": "a calculated one from the Open Quantum Materials Database"}, "ground_state": {"method": "r²SCAN", "program": "dft", "energy_above_hull_meV_per_atom": 127, "magnetic_order": "none"}, "notes_on_the_results": {"notes": ["On the potential's vacancy and saddle, r²SCAN found forces of 0.26 eV/Å (rms). Relaxing them in r²SCAN moved atoms by up to 0.16 Å. That took 1 step for the vacancy and 4 steps for the saddle.", "Of 10 candidate hops, the potential has a finished band for 5. With no correction for the cell's size, it has the limiting hop's top at 2.58 eV. The lowest hops that this calculation left to the potential are one of 3.02 Å along ⟨1 −1 0⟩, with its top at 3.33 eV; one of 3.01 Å along ⟨1 −1 0⟩, at 3.41 eV.", "By the potential alone, on structures that it relaxed and with its size corrections, joining hops into one network in the ab plane takes no more than its own easiest path.", "Joining hops into one network in all three directions takes 3.18 eV, by a calculation that rests partly on structures which only the potential relaxed.", "In the supercell the potential has 2.62 eV for the saddle that limits its own easiest path, and on the same structures, with no atom moved, a second potential, PET-OMat, has 2.72 eV.", "The remaining notes are on the crystal's structure and ground state.", "Another structure of this formula, one from the Materials Project in space group Pbcn, lies 16 meV per atom below the crystal."]}, "run_times": {"this_property": ["The learned potential PET-MAD, relaxations and nudged elastic bands for a vacancy's hops, then single points of the smaller cell in PET-OMat (53 atoms, at least 5 paths, minima and saddles relaxed again with 323 atoms): 2.6 min on 16 vCPUs (AMD EPYC).", "The learned potential PET-MAD, finite-difference Hessian to precondition DFT's steps, 4 runs (53 atoms): 32 to 43 s each on 4 vCPUs (AMD EPYC), summing to 2.6 min.", "r²SCAN single point, 14 runs (53 atoms, 5×5×5 k-mesh): 67 s to 3.0 min each on 16 vCPUs (AMD EPYC), summing to 31 min.", "Together these used 9.0 vCPU-hours."]}}